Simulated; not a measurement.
{"formula": "TaSi", "space_group": "P2_13", "property": "electric field gradients and quadrupole couplings", "method": {"name": "r²SCAN", "program": "dft", "known_error": "In our tests on 74 crystals, 83 quadrupole couplings of various elements lay typically 10% from the measured ones, and within 25% four times in five, though small ones can be far off."}, "notes": ["The gradients are for atoms at rest. Vzz is the tensor's principal value of largest size. A coupling is the size of eQVzz/h, for the isotope's tabulated quadrupole moment Q (Stone, IAEA, INDC(NDS)-0833, 2021).", "Spin–orbit coupling is left out, which can move the gradients at and beside Ta. In our tests it moved some heavy elements' by next to nothing, and Bi's in Bi₂Se₃ by over half."], "caution": "Some of these results are doubtful; see the notes after them.", "structure": {"cell": {"a": 5.016}, "sites": [["Ta", "4a", 0.1105, 0.1105, 0.1105], ["Si", "4a", 0.4032, 0.4032, 0.4032]], "relaxed_in": "r²SCAN", "starting_structure": "a calculated one from the Open Quantum Materials Database"}, "values": {"sites": {"Ta": {"Vzz_1e21_V_per_m2": 1.13, "asymmetry": 0.0, "Vzz_axis": "along ⟨111⟩ (towards a neighbouring Si)", "isotope": "181Ta", "quadrupole_coupling_size_MHz": 87.0, "highest_NQR_line_MHz": 18.6}, "Si": {"Vzz_1e21_V_per_m2": -3.19, "asymmetry": 0.0}}}, "ground_state": {"method": "r²SCAN", "program": "dft", "energy_above_hull_meV_per_atom": 118, "magnetic_order": "none"}, "notes_on_the_results": {"notes": ["Among the atoms of Ta, Vzz lies along 4 different directions.", "By Löwdin's projections, Ta's d orbitals hold 4.18 electrons, and dxy + dx²−y² − (dxz + dyz)/2 − dz² is +0.05, with z along the axis of Vzz. These counts move charge from anions to cations, so they compare only between sites with like neighbours, and to about 0.03 electron. A positive imbalance makes Vzz more positive, but uneven p orbitals, which aren't counted, often outweigh it.", "At Si, a coarser mesh of k-points may change the gradient by up to a quarter, or by 0.04 × 10²¹ V/m² where it is small."]}, "run_times": {"this_property": ["r²SCAN single point with electric field gradients (8 atoms, 3,456 k-points): 10 s on 16 vCPUs (AMD EPYC).", "r²SCAN single point with electric field gradients (8 atoms, 1,458 k-points): 18 s on 4 vCPUs (AMD EPYC).", "r²SCAN single point (8 atoms, 686 k-points): 11 s on 4 vCPUs (AMD EPYC).", "Together these used 4.6 vCPU-minutes."]}}